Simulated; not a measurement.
{"film": "amorphous Ga–Zn oxide (Ga:Zn = 1:5)", "defect": "an oxygen vacancy", "method": "Plane-wave PAW DFT in VASP 6.6.1, with the potentials In_d, Ga_d_GW, Zn, O and H, at 450 eV, in a periodic amorphous cell of about 72 metal atoms, made self-consistent at the one k-point (¼, ¼, ¼). Each run begins with a rough one in PBEsol, which in a charged cell gives a BRMIX warning, as it starts from neutral atoms. Every run is a single point at a structure that r²SCAN relaxed in our DFT code, in a cell that a learned potential had quenched. A defect's structure is a minimum from a search about one site. It needn't be the lowest there, nor its charge the stable one. The cell has one defect for about 100 O, and a uniform background cancels any charge. Its O are matched to the perfect film's by the least movement, which also names any vacant site, and a distance from the defect is from the nearest of that site and its H. The O K edge is the absorption of X-rays by one O's 1s electron, in the dipole approximation, as the mean of three polarisations. The cell is made self-consistent, without spin, with a whole 1s electron or half of one taken from that O and from the cell, in the meta-GGA r²SCAN or LAK. With that density held, the empty levels are found at four special k-points. A line's energy is its level, plus the cost in total energy of the whole hole in the same functional, plus one constant for each method, which puts crystalline ZnO's highest peak at 537.6 eV, the median of seven published spectra, which span 1.1 eV. Lines are Gaussians, 1 eV wide at half height, and there are no vibrations or excitations of a second electron. Everything is for 528 to 548 eV. The edge is where the cross-section first reaches 0.25 Mb, the mean energy is weighted by it, and a peak is a maximum that stands out by 3% of the highest. An initial-state shift is the depth of r²SCAN's 1s level with no hole, less the mean in the perfect cell. For that, the levels of the half of the atoms that lie furthest from the defect are aligned with the perfect cell's. The O is the hydroxyl's, or at a vacancy the one within 4 Å whose level the vacancy changes most, up or down. It's compared with the O at the same site of the perfect film. A film's spectrum would be the mean over all its O. The initial-state shifts aren't corrected for the charged defect's periodic images or background. In, Ga and Zn count as bonded to O within 2.65, 2.35 and 2.5 Å, and to H within 2.45, 2.2 and 2.25, and H to O within 1.3.", "film's_making": "The film is modelled by 7 cubic, periodic and stoichiometric cells of 150 atoms, with no surface and no hydrogen of their own. A learned potential cooled each from a melt, at 30 K/ps from 1,900 to 700 K, at no pressure. Most compositions were cooled more slowly, but those like this one then tend to crystallise. 1 more of this film's cells was dropped for beginning to crystallise. r²SCAN relaxed the cells to zero pressure, though a cube keeps a shear stress of about 1 GPa, and aged them: it put a vacancy (neutral, and +2) or a proton at each O, or a hydride beside each metal atom, relaxed, undid that and relaxed again, and kept any form that was over 0.04 eV lower with no O–O or metal–metal bond. A wider search can still find lower ones. A sputtered or ALD film isn't made so, and its structure may differ.", "known_errors": "At three sites in r²SCAN with a whole hole, a 3×3×3 mesh in place of the four k-points changed the cross-section by 1% on average, and moved the edge and peaks by at most 0.1 eV, though a faint peak can come or go. No larger cell was tried, and no second code has repeated a spectrum.", "lab_check": "Six measured peaks of crystalline β-Ga₂O₃, In₂O₃ and Mg(OH)₂ were compared with our nearest ones. On the scale that we had fixed beforehand, from the highest peaks of ZnO and MgO, r²SCAN's with a whole hole were 1.0 eV off on average, or 30% of the peaks' spacing, which misses our bar of 15%. That matched different peaks of MgO, so after seeing the spectra we set the scale here on ZnO alone. On it the miss is 0.5 eV (15%) with a whole hole in either functional, which is no fresh test. Half a hole does as well on the oxides, but gives no separate first peak in the hydroxide. The heights weren't checked, and we found no measured spectrum of a film like these or of a defect.", "series": "O K edges: oxygen vacancies in amorphous Ga–Zn oxide (Ga:Zn = 1:5)", "cell": {"name": "cell 6, site 100", "atoms_with_no_defect": "Ga12 Zn60 O78", "side_Å": 12.24, "film's_density_g/cm³": 5.27}, "charge": "+2", "metals_about_the_vacant_site_in_the_perfect_film": "GaZn2", "atoms_within_4_Å_of_the_defect_or_described_below,_by_their_numbers_in_this_cell,_xyz_in_Å": "the vacant site: 0.00 0.00 0.00; Zn 30: 1.58 1.26 0.04; O 99: 2.29 -0.55 0.17; O 100: 0.10 2.51 -0.64; Zn 25: -2.65 0.12 0.22; Ga 5: 1.51 -2.01 0.98; Zn 46: -0.77 -2.29 -1.44; O 132: 0.59 -1.25 2.46; Zn 37: 0.39 0.75 2.87; O 142: 0.81 -2.87 -0.56; O 124: -2.45 -1.46 -1.07; Ga 3: -1.59 2.36 -1.32; O 73: -2.47 -1.38 1.51; O 139: -1.59 1.10 -2.60; O 112: 2.02 1.62 2.03; O 148: -2.67 1.97 0.15; O 101: -1.53 1.25 2.82; Zn 51: 1.14 2.27 -2.59; Zn 47: -1.10 -2.34 2.55; O 145: 2.62 2.19 -1.33; Zn 33: -2.40 -0.60 -2.86; Zn 21: 0.96 -0.86 -3.55; O 108: -0.76 -1.63 -3.40", "about_this_form": ["The film doesn't go back once this defect is undone, so its changes include a lasting rearrangement."], "O": "atom 99", "is": "the most changed O within 4 Å", "neighbours_(and_how_many_O_each_metal_has)": "Ga at 1.85 Å (4 O), Zn at 1.94 Å (4 O), Zn at 1.99 Å (4 O)", "from_the_defect_Å": 2.36, "in_the_perfect_film": "Ga at 1.83 Å (4 O), Zn at 1.99 Å (4 O), Zn at 2.02 Å (4 O), Zn at 2.27 Å (5 O)", "moved_from_there_Å": 0.43, "initial-state_shift_in_r²SCAN_eV": -0.01, "of_which_the_change_from_the_perfect_film_eV": 0.45, "absorption_in_the_perfect_film": {"cross-section_in_Mb_at_every_0.5_eV_from_528_eV": {"r²SCAN, whole hole": "0.00 0.00 0.00 0.00 0.01 0.03 0.08 0.17 0.32 0.48 0.59 0.61 0.61 0.65 0.74 0.81 0.79 0.84 0.94 0.98 0.95 0.94 0.88 0.75 0.73 0.72 0.61 0.53 0.47 0.39 0.32 0.30 0.27 0.26 0.25 0.25 0.26 0.29 0.32 0.35 0.35", "r²SCAN, half a hole": "0.00 0.00 0.00 0.00 0.02 0.05 0.11 0.21 0.34 0.47 0.54 0.57 0.60 0.65 0.73 0.74 0.76 0.85 0.99 1.09 1.09 1.08 0.99 1.00 1.07 1.00 0.86 0.79 0.68 0.53 0.45 0.39 0.33 0.31 0.30 0.30 0.31 0.34 0.37 0.36 0.39", "LAK, whole hole": "0.00 0.00 0.00 0.00 0.01 0.04 0.10 0.20 0.35 0.49 0.57 0.56 0.57 0.62 0.72 0.78 0.77 0.83 0.92 0.93 0.91 0.91 0.85 0.73 0.70 0.69 0.58 0.51 0.46 0.37 0.30 0.28 0.27 0.26 0.25 0.25 0.26 0.29 0.32 0.34 0.34"}, "peaks_in_eV_(and_Mb)": {"r²SCAN, whole hole": "537.5 (0.98)", "r²SCAN, half a hole": "537.7 (1.09), 540.0 (1.07)", "LAK, whole hole": "537.3 (0.94)"}, "edge_eV": {"r²SCAN, whole hole": 531.79, "r²SCAN, half a hole": 531.65, "LAK, whole hole": 531.68}, "mean_energy_eV": {"r²SCAN, whole hole": 538.56, "r²SCAN, half a hole": 538.9, "LAK, whole hole": 538.54}}, "absorption_with_the_defect": {"cross-section_in_Mb_at_every_0.5_eV_from_528_eV": {"r²SCAN, whole hole": "0.00 0.00 0.00 0.00 0.00 0.02 0.06 0.18 0.44 0.70 0.79 0.79 0.76 0.78 0.75 0.72 0.75 0.80 0.76 0.67 0.65 0.67 0.65 0.58 0.52 0.52 0.54 0.50 0.47 0.46 0.47 0.45 0.43 0.42 0.40 0.41 0.41 0.39 0.39 0.39 0.40", "r²SCAN, half a hole": "0.00 0.00 0.00 0.00 0.01 0.05 0.12 0.27 0.47 0.61 0.68 0.71 0.76 0.82 0.80 0.81 0.92 0.98 0.89 0.80 0.79 0.81 0.75 0.66 0.62 0.66 0.66 0.63 0.61 0.61 0.59 0.55 0.51 0.50 0.49 0.48 0.45 0.45 0.45 0.46 0.46", "LAK, whole hole": "0.00 0.00 0.00 0.00 0.01 0.03 0.09 0.25 0.52 0.70 0.73 0.75 0.73 0.76 0.72 0.70 0.73 0.77 0.74 0.64 0.62 0.64 0.62 0.55 0.50 0.51 0.52 0.49 0.45 0.45 0.44 0.42 0.41 0.41 0.40 0.40 0.40 0.38 0.38 0.38 0.39"}, "peaks_in_eV_(and_Mb)": {"r²SCAN, whole hole": "533.2 (0.79), 536.6 (0.80), 540.9 (0.54)", "r²SCAN, half a hole": "534.5 (0.82), 536.4 (0.99), 540.7 (0.67)", "LAK, whole hole": "534.5 (0.76), 536.6 (0.78), 538.6 (0.64), 540.9 (0.52)"}, "edge_eV": {"r²SCAN, whole hole": 531.66, "r²SCAN, half a hole": 531.43, "LAK, whole hole": 531.51}, "mean_energy_eV": {"r²SCAN, whole hole": 538.74, "r²SCAN, half a hole": 538.98, "LAK, whole hole": 538.68}}, "change_from_the_perfect_film_eV": {"edge": {"r²SCAN, whole hole": -0.13, "r²SCAN, half a hole": -0.21, "LAK, whole hole": -0.17}, "mean energy": {"r²SCAN, whole hole": 0.18, "r²SCAN, half a hole": 0.08, "LAK, whole hole": 0.14}}, "run_times": ["r²SCAN ground state, with core levels and field gradients, in VASP, 2 runs (149 to 150 atoms): 431 to 452 s each on 16 vCPUs (AMD EPYC, Intel Xeon).", "r²SCAN single point with a core hole, and its absorption at that density, in VASP, 2 runs (149 to 150 atoms): 1,105 to 1,316 s each on 16 vCPUs (AMD EPYC).", "r²SCAN single point with half a core hole, and its absorption at that density, in VASP, 2 runs (149 to 150 atoms): 1,031 to 1,339 s each on 16 vCPUs (Intel Xeon).", "LAK single point with a core hole, and its absorption at that density, in VASP, 2 runs (149 to 150 atoms): 1,100 to 1,439 s each on 16 vCPUs (AMD EPYC, Intel Xeon).", "LAK ground state, with core levels and field gradients, in VASP, 2 runs (149 to 150 atoms): 303 to 452 s each on 16 vCPUs (AMD EPYC, Intel Xeon)."]}